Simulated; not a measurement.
{"film": "amorphous In–Ga–Zn oxide (In:Ga:Zn = 1:3:6)", "defect": "an oxygen vacancy", "method": "Plane-wave PAW DFT in VASP 6.6.1, with the potentials In_d, Ga_d_GW, Zn, O and H, at 450 eV, in a periodic amorphous cell of about 72 metal atoms, made self-consistent at the one k-point (¼, ¼, ¼). Each run begins with a rough one in PBEsol, which in a charged cell gives a BRMIX warning, as it starts from neutral atoms. Every run is a single point at a structure that r²SCAN relaxed in our DFT code, in a cell that a learned potential had quenched. A defect's structure is a minimum from a search about one site. It needn't be the lowest there, nor its charge the stable one. The cell has one defect for about 100 O, and a uniform background cancels any charge. Its O are matched to the perfect film's by the least movement, which also names any vacant site, and a distance from the defect is from the nearest of that site and its H. The O K edge is the absorption of X-rays by one O's 1s electron, in the dipole approximation, as the mean of three polarisations. The cell is made self-consistent, without spin, with a whole 1s electron or half of one taken from that O and from the cell, in the meta-GGA r²SCAN or LAK. With that density held, the empty levels are found at four special k-points. A line's energy is its level, plus the cost in total energy of the whole hole in the same functional, plus one constant for each method, which puts crystalline ZnO's highest peak at 537.6 eV, the median of seven published spectra, which span 1.1 eV. Lines are Gaussians, 1 eV wide at half height, and there are no vibrations or excitations of a second electron. Everything is for 528 to 548 eV. The edge is where the cross-section first reaches 0.25 Mb, the mean energy is weighted by it, and a peak is a maximum that stands out by 3% of the highest. An initial-state shift is the depth of r²SCAN's 1s level with no hole, less the mean in the perfect cell. For that, the levels of the half of the atoms that lie furthest from the defect are aligned with the perfect cell's. The O is the hydroxyl's, or at a vacancy the one within 4 Å whose level the vacancy changes most, up or down. It's compared with the O at the same site of the perfect film. A film's spectrum would be the mean over all its O. The initial-state shifts aren't corrected for the charged defect's periodic images or background. In, Ga and Zn count as bonded to O within 2.65, 2.35 and 2.5 Å, and to H within 2.45, 2.2 and 2.25, and H to O within 1.3.", "film's_making": "The film is modelled by 8 cubic, periodic and stoichiometric cells of 154 atoms, with no surface and no hydrogen of their own. A learned potential cooled each from a melt, at 10 K/ps from 1,900 to 700 K, at no pressure. r²SCAN relaxed the cells to zero pressure, though a cube keeps a shear stress of about 1 GPa, and aged them: it put a vacancy (neutral, and +2) or a proton at each O, or a hydride beside each metal atom, relaxed, undid that and relaxed again, and kept any form that was over 0.04 eV lower with no O–O or metal–metal bond. A wider search can still find lower ones. A sputtered or ALD film isn't made so, and its structure may differ.", "known_errors": "At three sites in r²SCAN with a whole hole, a 3×3×3 mesh in place of the four k-points changed the cross-section by 1% on average, and moved the edge and peaks by at most 0.1 eV, though a faint peak can come or go. No larger cell was tried, and no second code has repeated a spectrum.", "lab_check": "Six measured peaks of crystalline β-Ga₂O₃, In₂O₃ and Mg(OH)₂ were compared with our nearest ones. On the scale that we had fixed beforehand, from the highest peaks of ZnO and MgO, r²SCAN's with a whole hole were 1.0 eV off on average, or 30% of the peaks' spacing, which misses our bar of 15%. That matched different peaks of MgO, so after seeing the spectra we set the scale here on ZnO alone. On it the miss is 0.5 eV (15%) with a whole hole in either functional, which is no fresh test. Half a hole does as well on the oxides, but gives no separate first peak in the hydroxide. The heights weren't checked, and we found no measured spectrum of a film like these or of a defect.", "series": "O K edges: oxygen vacancies in amorphous In–Ga–Zn oxide (In:Ga:Zn = 1:3:6)", "cell": {"name": "cell 6, site 124", "atoms_with_no_defect": "In7 Ga21 Zn42 O84", "side_Å": 12.43, "film's_density_g/cm³": 5.44}, "charge": "+2", "metals_about_the_vacant_site_in_the_perfect_film": "GaZn3", "atoms_within_4_Å_of_the_defect_or_described_below,_by_their_numbers_in_this_cell,_xyz_in_Å": "the vacant site: 0.00 0.00 0.00; Zn 49: -0.81 1.06 1.08; O 148: 0.25 1.88 -0.45; Ga 22: 1.73 -1.38 0.78; O 116: 2.19 -0.37 -0.82; Ga 7: 1.91 1.40 -1.04; O 143: 0.88 -2.56 -0.37; O 74: -2.36 1.38 -0.03; Zn 51: -2.66 -0.29 -0.86; O 94: 0.20 -1.97 2.02; Zn 40: -0.30 -2.07 -1.93; O 121: 2.23 -0.03 1.98; O 115: -1.82 -0.10 2.44; O 93: -2.46 -2.05 -0.06; O 147: -1.59 -0.83 -2.67; O 138: 0.17 2.24 2.35; Zn 31: -1.34 2.86 -0.95; In 4: -0.75 -3.47 0.65; Ga 26: -0.53 -1.06 3.44; Zn 41: 2.45 1.82 1.97; O 99: 3.13 2.22 0.13", "about_this_form": ["The film doesn't go back once this defect is undone, so its changes include a lasting rearrangement."], "O": "atom 121", "is": "the most changed O within 4 Å", "neighbours_(and_how_many_O_each_metal_has)": "Ga at 1.86 Å (5 O), Zn at 1.87 Å (4 O), Zn at 1.91 Å (4 O)", "from_the_defect_Å": 2.98, "in_the_perfect_film": "Ga at 1.80 Å (4 O), Zn at 1.91 Å (4 O), Zn at 1.92 Å (4 O)", "moved_from_there_Å": 0.35, "initial-state_shift_in_r²SCAN_eV": -0.49, "of_which_the_change_from_the_perfect_film_eV": -0.62, "absorption_in_the_perfect_film": {"cross-section_in_Mb_at_every_0.5_eV_from_528_eV": {"r²SCAN, whole hole": "0.00 0.00 0.00 0.00 0.00 0.00 0.01 0.04 0.12 0.31 0.60 0.88 1.11 1.10 0.92 0.86 0.92 0.97 0.91 0.76 0.66 0.57 0.48 0.49 0.55 0.50 0.40 0.37 0.36 0.37 0.38 0.37 0.35 0.33 0.32 0.35 0.39 0.47 0.52 0.50 0.46", "r²SCAN, half a hole": "0.00 0.00 0.00 0.00 0.00 0.01 0.03 0.07 0.16 0.29 0.41 0.58 0.89 1.15 1.13 1.01 1.02 1.10 1.09 0.96 0.84 0.73 0.69 0.75 0.74 0.60 0.53 0.49 0.46 0.46 0.45 0.44 0.40 0.36 0.36 0.39 0.47 0.54 0.57 0.55 0.52", "LAK, whole hole": "0.00 0.00 0.00 0.00 0.00 0.00 0.01 0.05 0.14 0.37 0.68 0.95 1.11 1.01 0.86 0.85 0.92 0.94 0.85 0.71 0.62 0.54 0.46 0.48 0.54 0.49 0.38 0.35 0.34 0.34 0.36 0.35 0.33 0.31 0.31 0.34 0.39 0.46 0.51 0.50 0.46"}, "peaks_in_eV_(and_Mb)": {"r²SCAN, whole hole": "534.2 (1.14), 536.5 (0.97), 540.0 (0.56), 547.1 (0.52)", "r²SCAN, half a hole": "534.7 (1.18), 536.7 (1.11), 539.7 (0.77), 547.0 (0.57)", "LAK, whole hole": "534.0 (1.11), 536.3 (0.95), 540.0 (0.54), 547.1 (0.52)"}, "edge_eV": {"r²SCAN, whole hole": 532.37, "r²SCAN, half a hole": 532.36, "LAK, whole hole": 532.28}, "mean_energy_eV": {"r²SCAN, whole hole": 538.76, "r²SCAN, half a hole": 539.06, "LAK, whole hole": 538.68}}, "absorption_with_the_defect": {"cross-section_in_Mb_at_every_0.5_eV_from_528_eV": {"r²SCAN, whole hole": "0.00 0.00 0.00 0.00 0.00 0.01 0.04 0.13 0.31 0.52 0.66 0.74 0.83 0.96 0.95 0.80 0.70 0.64 0.64 0.63 0.57 0.51 0.52 0.56 0.63 0.66 0.67 0.65 0.59 0.57 0.57 0.56 0.55 0.53 0.44 0.36 0.36 0.37 0.36 0.33 0.31", "r²SCAN, half a hole": "0.00 0.00 0.00 0.00 0.01 0.04 0.09 0.20 0.34 0.44 0.52 0.60 0.75 0.95 1.03 1.03 0.86 0.72 0.70 0.71 0.66 0.64 0.65 0.65 0.67 0.73 0.77 0.74 0.73 0.76 0.76 0.71 0.68 0.64 0.54 0.48 0.47 0.45 0.41 0.38 0.38", "LAK, whole hole": "0.00 0.00 0.00 0.00 0.00 0.01 0.05 0.16 0.36 0.56 0.66 0.71 0.81 0.95 0.91 0.74 0.66 0.63 0.61 0.59 0.55 0.50 0.52 0.55 0.60 0.62 0.63 0.63 0.57 0.54 0.56 0.55 0.53 0.52 0.44 0.36 0.35 0.37 0.36 0.33 0.31"}, "peaks_in_eV_(and_Mb)": {"r²SCAN, whole hole": "534.7 (0.98), 541.2 (0.67)", "r²SCAN, half a hole": "535.2 (1.05), 541.0 (0.77), 542.7 (0.77)", "LAK, whole hole": "534.6 (0.96), 541.2 (0.64)"}, "edge_eV": {"r²SCAN, whole hole": 531.87, "r²SCAN, half a hole": 531.69, "LAK, whole hole": 531.74}, "mean_energy_eV": {"r²SCAN, whole hole": 539.0, "r²SCAN, half a hole": 539.32, "LAK, whole hole": 538.94}}, "change_from_the_perfect_film_eV": {"edge": {"r²SCAN, whole hole": -0.51, "r²SCAN, half a hole": -0.67, "LAK, whole hole": -0.53}, "mean energy": {"r²SCAN, whole hole": 0.24, "r²SCAN, half a hole": 0.26, "LAK, whole hole": 0.26}}, "run_times": ["r²SCAN ground state, with core levels and field gradients, in VASP, 2 runs (153 to 154 atoms): 434 to 475 s each on 16 vCPUs (AMD EPYC, Intel Xeon).", "r²SCAN single point with a core hole, and its absorption at that density, in VASP, 2 runs (153 to 154 atoms): 1,684 to 1,934 s each on 16 vCPUs (AMD EPYC).", "r²SCAN single point with half a core hole, and its absorption at that density, in VASP, 2 runs (153 to 154 atoms): 1,690 to 1,953 s each on 16 vCPUs (AMD EPYC).", "LAK single point with a core hole, and its absorption at that density, in VASP, 2 runs (153 to 154 atoms): 1,611 to 2,960 s each on 16 vCPUs (AMD EPYC, Intel Xeon).", "LAK ground state, with core levels and field gradients, in VASP, 2 runs (153 to 154 atoms): 520 to 616 s each on 16 vCPUs (AMD EPYC, Intel Xeon)."]}